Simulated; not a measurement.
{"molecule": "Ta(OEt)4", "what": "The cross section and rate for the ionisation of tetraethoxotantalum by electrons, with its polarisability, in the gas", "formula": "C8H20O4Ta", "ligands": {"OEt": "ethoxo"}, "about": "Each species is calculated as one molecule in vacuum, in its lowest form found. Molecules are chosen to fill series, and some have never been made.", "series": ["The ions of M(OEt)4, in the gas", "The ions of TaX4, in the gas", "The ions of TaCl₄₋ₙ(OEt)ₙ, in the gas", "The ions of Ta(OEt)ₙ, in the gas"], "method": {"structure": "The lowest form found of the neutral, a doublet, from starts that the learned potential OrbMol-v2 proposed. It was relaxed in ωB97X-D3(BJ), in PySCF.", "cross_section": "The binary-encounter-Bethe (BEB) model of Kim and Rudd (Phys. Rev. A 50, 3954), a formula with no fitted constant, on the binding and kinetic energies of Hartree–Fock orbitals from PySCF 2.15.1. Those are in def2-TZVP. The level with the largest share (99%) of the orbital that ωB97X-D3(BJ)'s ion lacks is moved to ωB97M-V's vertical ionisation energy, as is any that lies above that, and the others keep Hartree–Fock's energies, which are often too deep. The rates depend strongly on those levels, so they're rougher than the peak. It's the total over all the ions that a collision gives, but leaves out excitation followed by autoionisation. Orbitals of like energies are listed together. Atoms beyond Ne have that basis uncontracted, and SBKJC core potentials, after Huo and Kim (Chem. Phys. Lett. 319, 576). Ionisation from those cores is left out.", "on_G₀W₀'s_levels": "The same sum, on ωB97X-D3(BJ)'s orbitals in that basis, with their binding energies from PySCF's G₀W₀ (density-fitted, by analytic continuation), and with no level moved. Each estimates a band of the photoelectron spectrum, without spin–orbit coupling, though beyond about 20 eV a real band often breaks up into satellites. Levels that DFT puts deeper than 40 eV only keep DFT's energies, and are marked so. A level's make-up is Löwdin's, in the free atoms' orbitals. Each spin has levels of its own, which only roughly stand for the ion's multiplets.", "dipole_and_polarisability": "ωB97M-V without its VV10 term, in PySCF, with all electrons in x2c-TZVPPall and diffuse functions. The polarisability is the electronic part alone, from the dipole in small static fields."}, "checks_against_measurements": ["On 1 measured peak cross section of a transition metal's compound, BEB on Hartree–Fock's levels is off by 0.30 Å² (2.0%), but that is too few to judge. BEB on G₀W₀'s levels is off by 9.7%.", "The rates, and the cross sections away from the peak, aren't checked.", "On 23 measured first photoelectron bands of transition metals' compounds (mostly closed shells), G₀W₀ is off by a mean of 0.25 eV (2.6%) and at most 0.7 eV, which passes the limit of 5% that was set beforehand. Their deeper levels aren't checked.", "On 16 measured polarisabilities (of hydrides, halides, three metallocenes and OsO4), ωB97M-V is off by a mean of 0.31 Å³ (3.6%), which passes the limit of 6% that was set beforehand, as do its trends. It had no case like this one, so this counts as unchecked."], "vertical_ionisation_energy_eV": {"ωB97M-V": 6.24, "PBE0-D3(BJ)": 6.13, "r²SCAN-D4": 6.08, "B2GP-PLYP-D3(BJ)": 5.98}, "Hartree–Fock_orbitals_[binding_eV,kinetic_eV,electrons]": [[7.9, 43.3, 1, "moved to the ionisation energy"], [11.3, 56.7, 2], [11.7, 51.3, 5], [11.9, 48.7, 3], [12.3, 44.0, 4], [12.6, 43.6, 2], [14.2, 34.1, 11], [14.5, 32.6, 4], [14.6, 34.6, 1], [15.6, 45.4, 4], [16.0, 41.3, 4], [16.9, 39.9, 4], [17.3, 35.0, 2], [17.4, 31.6, 6], [17.9, 39.9, 4], [22.4, 40.1, 6], [22.8, 39.9, 2], [27.2, 40.1, 8], [35.4, 70.8, 6], [36.0, 69.2, 2], [48.7, 47.4, 1], [50.5, 46.0, 5], [88.9, 36.0, 2], [306.0, 436.0, 16], [558.6, 794.4, 8]], "BEB_cross_section_Å²": {"8 eV": 0.29, "10 eV": 0.594, "12 eV": 0.952, "15 eV": 3.1, "20 eV": 9.26, "30 eV": 19.3, "50 eV": 28.4, "70 eV": 31.0, "100 eV": 30.9, "200 eV": 25.3, "500 eV": 15.2, "1000 eV": 9.31}, "its_peak": {"eV": 82, "Å²": 31.2}, "BEB_rate_coefficient_for_Maxwellian_electrons_m³_per_s": {"kT = 2 eV": {"value": 9.3e-16, "with_the_methods'_highest_and_lowest_ionisation_energies": [9.3e-16, 1.1e-15]}, "kT = 3 eV": {"value": 5.6e-15, "with_the_methods'_highest_and_lowest_ionisation_energies": [5.6e-15, 6e-15]}, "kT = 5 eV": {"value": 3.5e-14, "with_the_methods'_highest_and_lowest_ionisation_energies": [3.5e-14, 3.6e-14]}, "kT = 10 eV": {"value": 1.9e-13, "with_the_methods'_highest_and_lowest_ionisation_energies": [1.9e-13, 1.9e-13]}}, "on_G₀W₀'s_levels": {"G₀W₀_levels_[binding_eV,kinetic_eV,electrons,make-up]": [[6.2, 41.4, 1, "58% Ta 5d, 22% Ta 6s"], [9.7, 61.2, 2, "75% O 2p"], [10.2, 55.5, 5, "66% O 2p"], [10.4, 52.5, 3, "62% O 2p"], [11.0, 46.6, 4, "43% O 2p, 23% C 2p"], [11.4, 45.5, 2, "38% O 2p, 30% C 2p"], [13.2, 34.7, 10, "46% C 2p, 34% H 1s"], [13.5, 32.6, 6, "48% C 2p, 35% H 1s"], [14.1, 44.8, 4, "50% C 2p, 35% O 2p"], [14.4, 39.9, 4, "54% C 2p, 27% O 2p"], [15.4, 40.4, 4, "42% C 2p, 32% O 2p"], [15.9, 29.4, 2, "57% C 2p, 24% H 1s"], [15.9, 31.7, 6, "52% C 2p, 21% H 1s"], [16.2, 40.7, 4, "38% C 2p, 36% O 2p"], [20.0, 41.6, 2, "31% H 1s, 31% C 2s"], [20.2, 41.5, 6, "31% C 2s, 30% H 1s"], [23.7, 41.7, 8, "50% C 2s, 26% H 1s"], [29.9, 70.4, 7, "63% O 2s"], [30.3, 69.1, 1, "62% O 2s"], [44.9, 46.3, 3, "96% Ta 5p", "DFT's"], [45.5, 46.1, 3, "96% Ta 5p", "DFT's"], [79.5, 36.5, 2, "97% Ta 5s", "DFT's"], [280.0, 435.5, 16, "99% C 1s", "DFT's"], [522.4, 793.8, 8, "100% O 1s", "DFT's"]], "BEB_cross_section_Å²": {"8 eV": 0.314, "10 eV": 0.659, "12 eV": 1.93, "15 eV": 5.29, "20 eV": 13.1, "30 eV": 24.6, "50 eV": 34.2, "70 eV": 36.6, "100 eV": 36.0, "200 eV": 29.0, "500 eV": 17.3, "1000 eV": 10.5}, "its_peak": {"eV": 77, "Å²": 36.7}, "BEB_rate_coefficient_for_Maxwellian_electrons_m³_per_s": {"kT = 2 eV": 1.3e-15, "kT = 3 eV": 8.4e-15, "kT = 5 eV": 4.9e-14, "kT = 10 eV": 2.5e-13}, "agreement": "Its first level, at 6.19 eV, is 1% below ωB97M-V's vertical ionisation energy without its spin–orbit shift. Its peak is 18% above that on Hartree–Fock's levels, and its rate at kT = 3 eV is 49% above theirs."}, "in_ωB97M-V": {"dipole_moment_D": 1.79, "mean_polarisability_Å³": 24.9}, "atoms_in_ωB97X-D3(BJ)_Å": "Ta 0.000 0.000 0.000; C 0.968 -0.584 3.632; C -0.408 -0.837 3.035; O -0.567 -0.175 1.804; H 1.128 0.495 3.787; H 1.760 -0.950 2.959; H 1.068 -1.096 4.603; H -1.197 -0.481 3.721; H -0.570 -1.922 2.890; C 1.604 -1.585 -3.623; C 1.372 -1.845 -2.143; O 0.456 -0.916 -1.619; H 2.018 -0.576 -3.777; H 2.312 -2.320 -4.041; H 0.657 -1.657 -4.179; H 2.328 -1.779 -1.588; H 0.979 -2.868 -1.993; C -1.288 2.365 -2.346; C -2.084 1.128 -1.953; O -1.667 0.603 -0.714; H -0.221 2.116 -2.471; H -1.654 2.778 -3.299; H -1.374 3.144 -1.572; H -1.971 0.347 -2.728; H -3.158 1.374 -1.879; C 3.202 1.405 -1.404; C 2.850 1.403 0.077; O 1.797 0.518 0.368; H 4.028 2.107 -1.604; H 2.335 1.709 -2.011; H 3.513 0.401 -1.732; H 2.568 2.421 0.402; H 3.727 1.104 0.678", "run_times": ["ωB97X-D3(BJ) relaxations of a neutral species, with its vibrations, and its single points in four functionals and with spin–orbit coupling, and its ions at that structure, its Hartree–Fock orbitals and its dipole in small fields, in PySCF (33 atoms): 4,021 s on 16 vCPUs (AMD EPYC).", "ωB97X-D3(BJ) single points of a neutral and its cation, with the neutral's Hartree–Fock orbitals and G0W0 levels, in PySCF (33 atoms): 1,286 s on 32 vCPUs (Intel Xeon)."]}